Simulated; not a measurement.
{"formula": "In2AlSb3", "space_group": "I-4m2", "property": "point defect", "of": {"defect": "interstitial H"}, "method": {"name": "DD-RSH-CAM supercell at one k-point, with the atoms held where r²SCAN+rVV10 left them after a search in PBEsol, and corrected for its size", "program": "Our DFT code for the hybrid's energies, with VASP 6.6.1 for the search and the defect's orbitals, our DFT code for the band gap and the permittivities, our DFT code for the step to the valence-band top, and pydefect 0.10.1 for the correction", "known_error": "Hydrogen's levels were 0.13 eV from measured ones on average in eight semiconductors. Any check of this hybrid's levels against measurement, here or in the notes, used r²SCAN's step from the supercell's highest filled level to the valence-band top. None was repeated with the hybrid's own step, which is used here. That step is calculated in our DFT code. Those checks against measurement, and any on this hybrid's levels in the notes, took its energies from VASP, and weren't repeated with our DFT code's, which are used here."}, "notes": ["Charges from +1 to −1 were calculated, in a supercell of 54 atoms whose images lie 13.6 Å apart. There, at one mean-value k-point, away from Γ, VASP relaxed twelve defect structures with PBEsol, and then, with r²SCAN+rVV10, the best at each charge that the defect held. A relaxation stops, often at its first step in the second functional, once it is predicted to gain under 4 meV more in the first or 8 meV in the second, and that gain is counted. One that runs out of steps may have up to 50 meV left. The size correction (after Kumagai and Oba) uses a static permittivity of 14.4 to 14.7 by axis.", "Only its likeliest places were calculated, so a lower one may have been missed. Only the nearest neighbours are listed, so longer bonds may be left out.", "The remaining notes are on the crystal's structure and ground state.", "Without spin–orbit coupling, a narrow gap in r²SCAN+rVV10 of a compound of Sb, Te, Hg or Tl can be too wide as well as too narrow.", "With spin–orbit coupling a gap in r²SCAN+rVV10 is usually too narrow, so it needn't be nearer the real one than the gap without."], "values": {"host_band_gap_eV": 1.03, "stable_charges": [1, -1], "transition_levels": [{"charges": "+1/-1", "above_valence_band_eV": 0.43, "below_conduction_band_eV": 0.59}]}, "structure": {"cell": {"a": 4.519, "c": 19.214}, "sites": [["In", "4e", 0, 0, 0.3365], ["Al", "2a", 0, 0, 0], ["Sb", "2c", 0, 0.5, 0.25], ["Sb", "4f", 0, 0.5, 0.5762]], "relaxed_in": "r²SCAN+rVV10", "starting_structure": "a calculated one, made by putting other elements into a structure from the Materials Project or the Crystallography Open Database and relaxing it with the learned potential PET-OMat"}, "ground_state": {"method": "r²SCAN+rVV10", "program": "our DFT code", "energy_above_hull_meV_per_atom": 8, "magnetic_order": "none"}, "notes_on_the_results": {"notes": ["VASP then ran DD-RSH-CAM on three of the defect's structures and on the perfect cell, with the atoms held. Those are the states that were stable in r²SCAN or might become so, and the hybrid hasn't tested any other charge. The valence-band top is the perfect cell's highest level, moved by DD-RSH-CAM's own step from its k-point to the true top, and the gap of 1.0 eV is DD-RSH-CAM's by our DFT code. These values leave out spin–orbit coupling, which narrows the ground state's gap by 0.21 eV. The step from the perfect cell's highest filled level to the valence-band top is 0.20 eV, by two DD-RSH-CAM runs in our DFT code on r²SCAN+rVV10's structures: the perfect supercell at its one k-point, and the crystal's own cell on a k-mesh. Having only one k-point shifts that level, usually downwards through the exact exchange, and counting the step from it cancels that error. DD-RSH-CAM's share of exact exchange falls from 100% at short range to 8% at long range, which is the inverse of the crystal's electronic permittivity, and is half way between at 0.4 Å. Our DFT code then ran each of VASP's DD-RSH-CAM supercells again, with its own PAW files, starting from VASP's spins, and sought no other spin. The hybrid's energies and forces, the potentials for its size corrections and the perfect cell's levels are all our DFT code's. VASP's runs give only the shapes and heights of the defect's orbitals, which decide whether a state counts, and the atoms' shares of the spin.", "As the Fermi level rises through the gap, the defect's charge goes from +1 to −1. (+1/−1) lies 0.43 eV above the valence-band top and 0.59 eV below the conduction-band bottom. It takes more than one electron at once (negative U), and there the charge 0 lies 0.41 eV higher by a hydrogen-like estimate.", "Counting from the valence-band top, the study from r²SCAN+rVV10's energies, in HSE06's gap of 0.9 eV, has (+1/−1) at 0.37 eV. That puts (+1/−1) 0.57 eV below HSE06's conduction-band bottom.", "At a charge of +1, it has 1 Sb at 1.76 Å and 1 In at 2.01 Å. At a charge of −1, it has 1 Al at 1.60 Å, and one Al atom has moved 1.0 Å towards it."]}, "run_times": {"this_property": ["Our DFT code, r²SCAN DFPT permittivity and Born charges with their ground state (6 atoms, 243 k-points, further k-points of its own for the field's response): 36 s on 16 vCPUs (AMD EPYC).", "Our DFT code, RPA@r²SCAN dielectric matrix at one q-point with its ground state (6 atoms, 9 k-points, 818 empty bands, 150 eV screening cutoff): 41 s on 16 vCPUs (AMD EPYC).", "Our DFT code, DD-RSH-CAM single point (6 atoms, 72 k-points): 29 s on 16 vCPUs (AMD EPYC).", "Our DFT code, r²SCAN single point, 2 runs (6 atoms): 7 s (75 k-points) and 12 s (243 k-points) on 4 vCPUs (AMD EPYC).", "Our DFT code, r²SCAN single point with band energies, 3 runs (6 atoms, 147 k-points): from 7 s (bands at 4 k-points) to 18 s (bands at 65 k-points) on 4 vCPUs (AMD EPYC), summing to 33 s.", "Our DFT code, HSE06 single point (6 atoms, 72 k-points): 26 s on 16 vCPUs (AMD EPYC).", "Our DFT code, r²SCAN DFPT Γ-point phonons, permittivity and Born charges with their ground state (6 atoms, 243 k-points, further k-points of its own for the field's response): 49 s on 16 vCPUs (AMD EPYC).", "pydefect, finite-size charge corrections, 16 runs: 2 to 3 s each on 4 vCPUs, summing to 39 s.", "Our DFT code, DD-RSH-CAM single point of the perfect supercell for the step to the valence-band top (54 atoms, 1 k-point): 20 s on 16 vCPUs (Intel Xeon).", "Our DFT code, DD-RSH-CAM single point with band edges for the step to the valence-band top (6 atoms, 108 k-points): 13 s on 16 vCPUs (Intel Xeon).", "Our DFT code, DD-RSH-CAM single point of a supercell, 4 runs (1 k-point): from 3.0 min (55 atoms) to 11 min (54 atoms) on 4 vCPUs (Intel Xeon), summing to 24 min.", "Its runs, timed or not, include those on the perfect crystal, and the semilocal search for the defect's structures."]}}